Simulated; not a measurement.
{"formula": "C16H15AgN4O3S", "space_group": "P-1", "property": "electric field gradients and quadrupole couplings", "method": {"name": "r²SCAN+rVV10", "program": "dft", "known_error": "In our tests on 74 crystals, 83 quadrupole couplings of various elements lay typically 10% from the measured ones, and within 25% four times in five, though small ones can be far off."}, "notes": ["The gradients are for atoms at rest. Vzz is the tensor's principal value of largest size. A coupling is the size of eQVzz/h, for the isotope's tabulated quadrupole moment Q (Stone, IAEA, INDC(NDS)-0833, 2021). A site's number counts its element's sites in the structure's order.", "Our tests had no ²H, and no ¹⁴N in a molecule. Where water or a CH₃, NH₃ or NH₄ group turns, a measured coupling is an average, and can be far smaller.", "The remaining notes are on the crystal's structure and ground state.", "r²SCAN+rVV10 puts Cu's and Ag's filled d levels too high, so such a compound's gap is typically 0.6 to 1.1 eV too narrow, and can close."], "structure": {"cell": {"a": 6.834, "b": 9.959, "c": 12.676, "alpha": 89.19, "beta": 100.85, "gamma": 96.14}, "sites": [["Ag", "2i", 0.0749, 0.0782, 0.1959], ["C", "2i", 0.0732, 0.3935, 0.3121], ["C", "2i", 0.0794, 0.5259, 0.3426], ["C", "2i", 0.0906, 0.4015, 0.6835], ["C", "2i", 0.1105, 0.6683, 0.7441], ["C", "2i", 0.1245, 0.6501, 0.0893], ["C", "2i", 0.2343, 0.9072, 0.4362], ["C", "2i", 0.2769, 0.8175, 0.5185], ["C", "2i", 0.2703, 0.4596, 0.7402], ["C", "2i", 0.2827, 0.5962, 0.7709], ["C", "2i", 0.3637, 0.9223, 0.3619], ["C", "2i", 0.3783, 0.1109, 0.7164], ["C", "2i", 0.4447, 0.7424, 0.5285], ["C", "2i", 0.4337, 0.6915, 0.8232], ["C", "2i", 0.4275, 0.2445, 0.5436], ["C", "2i", 0.4496, 0.9391, 0.8603], ["C", "2i", 0.4676, 0.1533, 0.6292], ["O", "2i", 0.07, 0.1562, 0.8605], ["O", "2i", 0.1398, 0.2355, 0.0466], ["O", "2i", 0.1782, 0.8968, 0.0254], ["N", "2i", 0.1546, 0.7976, 0.7774], ["N", "2i", 0.3495, 0.8075, 0.8247], ["N", "2i", 0.3525, 0.0042, 0.2761], ["N", "2i", 0.4908, 0.0191, 0.7691], ["H", "2i", 0.0092, 0.573, 0.1059], ["H", "2i", 0.0736, 0.2965, 0.6592], ["H", "2i", 0.1069, 0.9655, 0.428], ["H", "2i", 0.181, 0.8035, 0.5776], ["H", "2i", 0.1937, 0.6181, 0.0244], ["H", "2i", 0.2021, 0.3367, 0.3304], ["H", "2i", 0.2173, 0.5775, 0.3871], ["H", "2i", 0.237, 0.6725, 0.1617], ["H", "2i", 0.2501, 0.1383, 0.7465], ["H", "2i", 0.3005, 0.303, 0.5352], ["H", "2i", 0.351, 0.9904, 0.9004], ["H", "2i", 0.3984, 0.4023, 0.7607], ["H", "2i", 0.4091, 0.0744, 0.0866], ["H", "2i", 0.4107, 0.3128, 0.1407], ["H", "2i", 0.4694, 0.6723, 0.5947], ["S", "2i", 0.0149, 0.8007, 0.0488]], "relaxed_in": "r²SCAN+rVV10", "starting_structure": "a measured one from the Crystallography Open Database"}, "values": {"sites": {"Ag": {"Vzz_1e21_V_per_m2": -15.1, "asymmetry": 0.11}, "C1": {"Vzz_1e21_V_per_m2": 2.3, "asymmetry": 0.42}, "C2": {"Vzz_1e21_V_per_m2": 3.1, "asymmetry": 0.12}, "C3": {"Vzz_1e21_V_per_m2": 2.65, "asymmetry": 0.16}, "C4": {"Vzz_1e21_V_per_m2": -2.25, "asymmetry": 0.73}, "C5": {"Vzz_1e21_V_per_m2": 1.53, "asymmetry": 0.1}, "C6": {"Vzz_1e21_V_per_m2": 2.32, "asymmetry": 0.43}, "C7": {"Vzz_1e21_V_per_m2": 2.97, "asymmetry": 0.14}, "C8": {"Vzz_1e21_V_per_m2": 2.62, "asymmetry": 0.35}, "C9": {"Vzz_1e21_V_per_m2": 1.8, "asymmetry": 0.39}, "C10": {"Vzz_1e21_V_per_m2": -2.23, "asymmetry": 0.74}, "C11": {"Vzz_1e21_V_per_m2": -2.62, "asymmetry": 0.05}, "C12": {"Vzz_1e21_V_per_m2": 2.58, "asymmetry": 0.2}, "C13": {"Vzz_1e21_V_per_m2": -2.7, "asymmetry": 0.08}, "C14": {"Vzz_1e21_V_per_m2": 2.65, "asymmetry": 0.34}, "C15": {"Vzz_1e21_V_per_m2": -4.29, "asymmetry": 0.77}, "C16": {"Vzz_1e21_V_per_m2": 1.79, "asymmetry": 0.39}, "O1": {"Vzz_1e21_V_per_m2": 12.6, "asymmetry": 0.14, "isotope": "17O", "quadrupole_coupling_size_MHz": 7.79, "highest_NQR_line_MHz": 2.33}, "O2": {"Vzz_1e21_V_per_m2": 12.5, "asymmetry": 0.18, "isotope": "17O", "quadrupole_coupling_size_MHz": 7.73, "highest_NQR_line_MHz": 2.3}, "O3": {"Vzz_1e21_V_per_m2": 12.3, "asymmetry": 0.09, "isotope": "17O", "quadrupole_coupling_size_MHz": 7.61, "highest_NQR_line_MHz": 2.28}, "N1": {"Vzz_1e21_V_per_m2": 8.27, "asymmetry": 0.29, "Vzz_axis": "at 18° to its shortest bond (to N)", "isotope": "14N", "quadrupole_coupling_size_MHz": 4.09, "highest_NQR_line_MHz": 3.36}, "N2": {"Vzz_1e21_V_per_m2": -5.75, "asymmetry": 0.68, "Vzz_axis": "at 86° to its shortest bond (to C)", "isotope": "14N", "quadrupole_coupling_size_MHz": 2.84, "highest_NQR_line_MHz": 2.61}, "N3": {"Vzz_1e21_V_per_m2": 8.23, "asymmetry": 0.32, "Vzz_axis": "at 18° to its shortest bond (to N)", "isotope": "14N", "quadrupole_coupling_size_MHz": 4.07, "highest_NQR_line_MHz": 3.38}, "N4": {"Vzz_1e21_V_per_m2": -5.74, "asymmetry": 0.67, "Vzz_axis": "at 86° to its shortest bond (to C)", "isotope": "14N", "quadrupole_coupling_size_MHz": 2.84, "highest_NQR_line_MHz": 2.61}, "H1": {"Vzz_1e21_V_per_m2": 2.84, "asymmetry": 0.02, "isotope": "2H", "quadrupole_coupling_size_MHz": 0.196, "highest_NQR_line_MHz": 0.148}, "H2": {"Vzz_1e21_V_per_m2": 2.93, "asymmetry": 0.07, "isotope": "2H", "quadrupole_coupling_size_MHz": 0.202, "highest_NQR_line_MHz": 0.155}, "H3": {"Vzz_1e21_V_per_m2": 2.88, "asymmetry": 0.06, "isotope": "2H", "quadrupole_coupling_size_MHz": 0.199, "highest_NQR_line_MHz": 0.153}, "H4": {"Vzz_1e21_V_per_m2": 2.87, "asymmetry": 0.07, "isotope": "2H", "quadrupole_coupling_size_MHz": 0.198, "highest_NQR_line_MHz": 0.152}, "H5": {"Vzz_1e21_V_per_m2": 2.82, "asymmetry": 0.02, "isotope": "2H", "quadrupole_coupling_size_MHz": 0.195, "highest_NQR_line_MHz": 0.147}, "H6": {"Vzz_1e21_V_per_m2": 2.88, "asymmetry": 0.07, "isotope": "2H", "quadrupole_coupling_size_MHz": 0.199, "highest_NQR_line_MHz": 0.153}, "H7": {"Vzz_1e21_V_per_m2": 2.85, "asymmetry": 0.06, "isotope": "2H", "quadrupole_coupling_size_MHz": 0.197, "highest_NQR_line_MHz": 0.15}, "H8": {"Vzz_1e21_V_per_m2": 2.83, "asymmetry": 0.03, "isotope": "2H", "quadrupole_coupling_size_MHz": 0.196, "highest_NQR_line_MHz": 0.148}, "H9": {"Vzz_1e21_V_per_m2": 2.72, "asymmetry": 0.11, "isotope": "2H", "quadrupole_coupling_size_MHz": 0.188, "highest_NQR_line_MHz": 0.146}, "H10": {"Vzz_1e21_V_per_m2": 2.87, "asymmetry": 0.07, "isotope": "2H", "quadrupole_coupling_size_MHz": 0.198, "highest_NQR_line_MHz": 0.152}, "H11": {"Vzz_1e21_V_per_m2": 2.57, "asymmetry": 0.04, "isotope": "2H", "quadrupole_coupling_size_MHz": 0.178, "highest_NQR_line_MHz": 0.135}, "H12": {"Vzz_1e21_V_per_m2": 2.9, "asymmetry": 0.07, "isotope": "2H", "quadrupole_coupling_size_MHz": 0.2, "highest_NQR_line_MHz": 0.154}, "H13": {"Vzz_1e21_V_per_m2": 2.56, "asymmetry": 0.04, "isotope": "2H", "quadrupole_coupling_size_MHz": 0.177, "highest_NQR_line_MHz": 0.135}, "H14": {"Vzz_1e21_V_per_m2": 2.71, "asymmetry": 0.09, "isotope": "2H", "quadrupole_coupling_size_MHz": 0.188, "highest_NQR_line_MHz": 0.145}, "H15": {"Vzz_1e21_V_per_m2": 2.9, "asymmetry": 0.07, "isotope": "2H", "quadrupole_coupling_size_MHz": 0.2, "highest_NQR_line_MHz": 0.154}, "S": {"Vzz_1e21_V_per_m2": -1.06, "asymmetry": 0.48, "isotope": "33S", "quadrupole_coupling_size_MHz": 1.78, "highest_NQR_line_MHz": 0.925}}}, "ground_state": {"method": "r²SCAN+rVV10", "program": "dft", "energy_above_hull_meV_per_atom": 260, "magnetic_order": "none"}, "notes_on_the_results": {"notes": ["By Löwdin's projections, N1's p orbital along the axis of Vzz holds 1.01 electrons, and the two across it 1.44 each on average; N2's p orbital along the axis of Vzz holds 1.44 electrons, and the two across it 1.14 each on average; N3's p orbital along the axis of Vzz holds 1.01 electrons, and the two across it 1.43 each on average. These counts move charge from anions to cations, so they compare only between sites with like neighbours, and to about 0.03 electron. In our tests such counts followed large changes of a gradient, but not always those of about 10%."]}, "run_times": {"this_property": ["r²SCAN+rVV10 single point with electric field gradients (80 atoms, 60 k-points): 51 s on 16 vCPUs (AMD EPYC).", "r²SCAN+rVV10 single point (80 atoms, 60 k-points): 77 s on 16 vCPUs (AMD EPYC).", "Together these used 34 vCPU-minutes."]}}